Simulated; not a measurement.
{"formula": "Ba2FeSe3", "space_group": "Pnma", "property": "refractive index and optical absorption", "method": {"name": "r²SCAN+rVV10 by independent particles, moved to HSE06's gap, without excitons, local fields, phonons or spin–orbit coupling", "program": "dft", "known_error": "We have no test on magnets, and in our tests on 54 other crystals with direct gaps over 1.2 eV, it missed the refractive index measured below the gap by 3% on average."}, "notes": ["HSE06 can open a false gap in a magnetic chalcogenide, pnictide or intermetallic compound of V, Cr, Fe, Co or Ni that is really a metal, or make a real gap far too wide: in one of our tests three times the measured one.", "The onsets share the error of HSE06's gap. In our tests on 44 magnetic insulators of 3d metals, HSE06 missed the measured gap, mostly an edge of absorption, by 0.7 eV on average, and was usually too wide.", "The remaining notes are on the crystal's structure and ground state.", "r²SCAN's large moments can open a gap in a chalcogenide or pnictide of Fe, Co or Ni that is really a metal, as FeSe is, though a real gap may also be over twice as wide.", "r²SCAN+rVV10 can choose the wrong magnetic order, or give one to a crystal that really has none."], "caution": "Some of these results are doubtful; see the notes after them.", "structure": {"cell": {"a": 12.573, "b": 4.394, "c": 12.773}, "sites": [["Ba", "4c", 0.0108, 0.25, 0.1754], ["Ba", "4c", 0.1758, 0.25, 0.5198], ["Fe", "4c", 0.2561, 0.25, 0.802], ["Se", "4c", 0.1327, 0.25, 0.9478], ["Se", "4c", 0.2733, 0.25, 0.2127], ["Se", "4c", 0.4419, 0.25, 0.8613]], "relaxed_in": "r²SCAN+rVV10", "starting_structure": "a calculated one from the Open Quantum Materials Database"}, "values": {"refractive_index_at_long_wavelengths": 2.3, "electronic_permittivity": 5.3, "refractive_index_at_589_nm": 2.47, "refractive_index_at_589_nm_by_polarisation": {"along a": 2.42, "along b": 2.46, "along c": 2.54}, "birefringence_at_long_wavelengths": 0.051, "birefringence_at_589_nm": 0.129, "abbe_number": null, "onset_of_direct_absorption_at_1_per_μm_eV": 2.46, "onset_above_band_gap_eV": 0.0, "onset_of_direct_absorption_at_10_per_μm_eV": 2.53, "direct_absorption_at_589_nm_per_μm": 0, "efficiency_of_an_ideal_solar_cell_0.5_μm_thick_by_direct_absorption_percent": 11.2}, "ground_state": {"method": "r²SCAN+rVV10", "program": "dft", "energy_above_hull_meV_per_atom": 15, "magnetic_order": "antiferromagnetic"}, "notes_on_the_results": {"notes": ["Every transition is moved up by 1.66 eV, which makes the least direct gap 2.46 eV, as in HSE06. That is also its band gap.", "The transition across r²SCAN+rVV10's least direct gap is forbidden or nearly so: its Kane energy 2|p|²/m is under 0.01 eV. The first transition at that point whose mean Kane energy is 1 eV or more lies 2.27 eV higher. But absorption is strong just above that gap, so the transition across the least direct gap doesn't describe the edge.", "The polarisations' onsets lie close together: their spread, from where one reaches 1 per μm to where all do, is 0.03 eV.", "Up to 9 eV, the mean ε₂, smoothed by 0.1 eV, has peaks of 1.8 at 2.6 eV, 3.9 at 4.7 eV and 8.2 at 7.9 eV.", "The mean index rises by 0.4040 from 656 to 486 nm, for an Abbe number of 3.7, which doesn't count, since the crystal absorbs at or near those wavelengths.", "Sunlight (AM1.5G) offers 6.7 mA/cm² above the band gap of 2.46 eV, of which a film 500 nm thick on a mirror, with no reflection at its front, absorbs 5.6. With only the radiative loss of a perfect absorber with that gap, a film's efficiency would be 11.2%. That is as uncertain as the absorption near the edge.", "The shift exceeds the gap that it corrects, so the strength of the absorption near the edge is uncertain. Where that absorption is strong, the index is uncertain too, even at long wavelengths. In a magnet one shift for all transitions is crude, and those within an ion's own shell, which colour many such crystals, are missing. Its magnetic order, with its orbitals, has less symmetry than the given structure, and so adds to any difference between polarisations. Domains, or warmth, would average that part out.", "The order of its spins splits polarisations that the given structure makes alike, so the spread of the onsets is unsure, and the birefringence may owe something to that order.", "The remaining notes are on the crystal's structure and ground state.", "An estimate puts this formula's other structure higher. It rests on a stored DFT result in the DFT code's r²SCAN, shifted by a fit to the scale of the DFT code's r²SCAN+rVV10. Only the shift depends on a structure that a learned potential relaxed."]}, "run_times": {"this_property": ["HSE06 single point with band energies (48 atoms, 4 k-points, bands at 3 k-points, spin-polarised): 3.5 min on 32 vCPUs (Intel Xeon).", "r²SCAN+rVV10 single point with independent-particle optics (48 atoms, 36 k-points, 18-point k-mesh for the optics, 703 bands, k·p interpolation between the k-points, spin-polarised): 4.2 min on 16 vCPUs (AMD EPYC).", "r²SCAN+rVV10 single point with independent-particle optics (48 atoms, 36 k-points, 1 k-point for the optics, 194 empty bands, spin-polarised): 6.1 min on 16 vCPUs (AMD EPYC).", "Together these used 4.6 vCPU-hours."]}}